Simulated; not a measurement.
{"formula": "Ca3SiO", "space_group": "Pnma", "property": "point defect", "of": {"defect": "O vacancy"}, "method": {"name": "r²SCAN supercell at one k-point, searched from several starting structures in PBEsol, corrected for its size, and set against HSE06's band edges", "program": "VASP 6.6.1, with our DFT code for the band edges and the permittivity, and pydefect 0.10.1 for the correction", "known_error": "Seven anion vacancies' levels were 0.6 eV from measured ones on average; formation energies were 0.5 eV off for Schottky and Frenkel pairs, nearly all in halides, and a like calculation of neutral oxygen vacancies was 0.8 eV off."}, "notes": ["Charges from +2 to 0 were calculated, in a supercell of 80 atoms whose images lie 13.3 Å apart. There, at one mean-value k-point, away from Γ, VASP relaxed five defect structures with PBEsol, and then, with r²SCAN, the best at each charge that the defect held. A relaxation stops, often at its first step in the second functional, once it is predicted to gain under 4 meV more in the first or 8 meV in the second, and that gain is counted. One that runs out of steps may have up to 50 meV left. The size correction (after Kumagai and Oba) uses a static permittivity of 28 to 32 by axis, from our DFT code's perturbation theory with r²SCAN. That functional gives this crystal a direct gap of only 0.33 eV, so the permittivity is a rough one, from a coarse k-mesh that avoids the points of high symmetry.", "O₂ is taken as no richer than at 1000 K and 1 bar, and all else is at 0 K."], "caution": "Some of these results are doubtful; see the notes after them.", "structure": {"cell": {"a": 6.638, "b": 9.396, "c": 6.656}, "sites": [["Ca", "4c", -0.0016, 0.25, 0.035], ["Ca", "8d", 0.2366, 0.5177, 0.2634], ["Si", "4c", 0.0055, 0.25, 0.5009], ["O", "4a", 0, 0, 0]], "relaxed_in": "r²SCAN", "starting_structure": "a measured one from the Crystallography Open Database"}, "values": {"host_band_gap_eV": 0.61, "stable_charges": [1, 0], "further_charges_may_be_stable": true, "transition_levels": [{"charges": "+1/0", "above_valence_band_eV": 0.13, "below_conduction_band_eV": 0.49}], "formation_energy_with_fermi_level_at_valence_band_top_eV": {"+1": 0.67, "0": 0.79}, "formation_energy_with_fermi_level_in_mid_gap_eV": 0.79, "growth_for_these_energies": {"favours_the_defect": "most", "chemical_potentials_from_elements_at_0_K_eV": {"O": -6.57}, "in_equilibrium_with": ["elemental Ca", "solid Ca₂Si from the Materials Project"]}, "opposite_growth": {"chemical_potentials_from_elements_at_0_K_eV": {"O": -5.89}, "in_equilibrium_with": ["solid CaO from the Materials Project", "solid CaSi from the Materials Project"], "adds_to_formation_energy_eV": 0.67}, "unpaired_electrons": {"+1": 1, "0": 0}}, "ground_state": {"method": "r²SCAN", "program": "our DFT code", "energy_above_hull_meV_per_atom": 0, "magnetic_order": "none"}, "notes_on_the_results": {"notes": ["Aligned by the mean electrostatic potential, HSE06's valence-band top lies 0.17 eV below r²SCAN's, and its conduction-band bottom 0.11 eV above r²SCAN's, whose gap is 0.33 eV with the supercell's settings. Unless it is said below, a deep level stays put while those edges move, so its depth changes by that edge's shift.", "At a charge of +1, with one unpaired electron and 73% of the atoms' spin on six Ca, its 6 nearest Ca (at first 2.36 Å away) move about 0.1 Å outwards. At a charge of 0, its 6 nearest Ca (at first 2.36 Å away) move about 0.05 Å outwards.", "No run was made at a negative charge, since the search stops where PBEsol shows no level of the defect's own for more electrons, so such a state isn't ruled out.", "The level (+1/0) lies inside r²SCAN's own valence band, and would leave the gap if it moved with that edge to HSE06's.", "The remaining notes are on the crystal's structure and ground state.", "In r²SCAN, a gap as narrow as this crystal's is often half the real one, or less."]}, "run_times": {"this_property": ["Our DFT code, r²SCAN single point (20 atoms, 24 k-points): 11 s on 4 vCPUs (AMD EPYC).", "Our DFT code, HSE06 single point (20 atoms, 32 k-points): 1.8 min on 16 vCPUs (AMD EPYC).", "Our DFT code, r²SCAN single point with band energies (20 atoms, 54 k-points, bands at 4 k-points): 20 s on 4 vCPUs (AMD EPYC).", "Our DFT code, r²SCAN DFPT permittivity and Born charges with their ground state (20 atoms, 24 k-points): 2.4 min on 16 vCPUs (AMD EPYC).", "Our DFT code, r²SCAN DFPT Γ-point phonons with their ground state (20 atoms, 24 k-points): 23 min on 16 vCPUs (AMD EPYC).", "pydefect, finite-size charge corrections, 4 runs: 2 to 3 s each on 4 vCPUs, summing to 10 s.", "Its runs, timed or not, include those on the perfect crystal, and any on an element, but not those behind its hull of competing phases."]}}